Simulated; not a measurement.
{"subject": "A step of wet etching: the Ge–Si bond of Ge(SiH₃)₃–SiH₃, attacked in water by water, with 3 further water molecules", "context": "The cluster is a free molecule that stands for one site of SiGe, with no lattice to hold it. The etchant is met in rinses and every aqueous bath. Clusters and etchants are crossed systematically, so this needn't be a workable etch, and one step's rate isn't a film's etch rate.", "cluster_smiles": "[SiH3][Ge:1]([SiH3])([SiH3])[SiH3:2]", "etchant_smiles": "[OH2:3]", "numbered_atoms": "1 is the centre, 2 leaves it, and 3 or an atom like it attacks. Protons on N, O, S and halogens are free to move, so the names are of the starting forms.", "total_charge": 0, "method": {"search": "A learned potential (OrbMol-v2), with a correction for the solvent that we fitted to DFT, searched at random for the complexes, intermediates and saddles, with protons passing directly or by way of the other molecules. It kept only paths on which the named etchant breaks the named bond, though a water may bind the centre too, and which leave the cluster's other bonds whole. So an attack by another of the molecules, on another bond or on a capping group may be faster. Most of that search ran on a quicker network that we taught to copy the potential, which then refined the lowest. All structures are closed shells, so no path by way of radicals, or of the solid's own electrons and holes, was searched.", "structures_and_vibrations": "B3LYP-D4 in PySCF, in a C-PCM continuum of water with SMD's radii (but at least 2 Å for metals), then converged the lowest candidates, followed each saddle downhill to both its ends by relaxations in short steps, and gave the vibrations, by differences of its forces. Its basis is def2-SVP on H to F, and def2-TZVP on heavier atoms without the main groups' f functions, with diffuse functions on N, chalcogens and halogens. Every structure, vibration and energy here is from DFT or beyond. ", "energies": "Final energies are single points by PySCF, in the def2-TZVPD basis with density fitting, in SMD's continuum of water at 25 °C, with SMD18's radii for Br and I and at least 2 Å for each metal. Elements past Kr have def2's scalar-relativistic core potentials, and there is no other relativity, no spin–orbit coupling and no counterpoise correction. The second continuum is C-PCM, with 1.2 times the van der Waals radii (1.32 Å for H, and at least 2.4 Å for metals) and no surface tensions. The values in a vacuum are on the same structures. There most ions with two or more negative charges don't bind their last electrons, which only the basis holds in. CCSD(T) is a composite estimate of its basis limit in a vacuum, with ωB97M-V's solvation energy added: Hartree–Fock in quadruple zeta, MP2's correlation extrapolated from triple and quadruple zeta (both by PySCF), and Psi4's DLPNO-CCSD(T) less its local MP2 in triple zeta, with its normal cut-offs, but for a tight one on pairs and looser ones on triples. The bases are jun-cc-pV(n+d)Z for H, B to F and Al to Cl, cc-pwCVnZ for the d block, and aug-cc-pwCVnZ less its highest diffuse shell for the heavier p block, with core potentials from Cu on. The d block's outer cores and the heavier p block's d shells are correlated, and other cores are frozen. On 14 small reactions of ours, the local approximation was 0.014 eV (0.6% of their mean size) from canonical CCSD(T) on average, and at most 0.04 eV (3%), and bound every complex a little too weakly.", "charges_and_bond_orders": "Charges, Wiberg's bond orders (both in intrinsic atomic orbitals) and frontier levels are ωB97M-V's in SMD. Atoms are numbered by their lines in that point's own structure, and angles are in degrees.", "free_energies": "A free energy adds to each method's energy the zero-point and thermal terms of a rigid rotor and harmonic oscillator, with Grimme's free-rotor entropy for soft modes, at 1 mol/L. Each state is the lowest arrangement that was found for it, with no symmetry number or entropy of conformers, so values are for one bond. Changes of conformer and of hydrogen bonds, the moves of protons away from an intermediate's centre or within the reactants' and products' complexes, and a metal's uptake of water are all taken to be fast.", "barriers_and_rates": "The barrier is the largest rise in free energy along the path, from the separate reactants, their complex, or any intermediate that is reached before that rise's top. B3LYP-D4, with estimated thermal terms, judges which minima off the path are so reached. But where such a minimum seemed deep enough to raise the barrier, and its way in lay within about 30 kJ/mol of that top, ωB97M-V at 25 °C settles it for all methods. Every method's barrier is along the path that is lowest by ωB97M-V, which needn't be its own lowest. Rates are Eyring's, with no tunnelling or recrossing. The continuum is that of pure water at 25 °C at every temperature, which is a rough stand-in for a hot or concentrated bath, and its own entropy is counted in the energy. Bringing molecules together costs a gas's entropy here, so a barrier from the separate reactants probably grows too fast with temperature, by roughly 15 kJ/mol in 100 K, and these rates give no reliable activation energy."}, "known_errors": "These calculations missed their check against measurements, in every method. On 31 measured rates of molecules in water, ωB97M-V's barriers are 13 kJ/mol (17%) off on average, which is over a hundredfold in rate. It orders 49 of 53 clearly different pairs of molecules' rates rightly, but its differences are about as far off as the measured ones are large. Against 19 etch rates of Si, Ge and their compounds, each taken as one site's barrier, it's 27 kJ/mol (30%) off, and orders only 16 of 21 clear pairs rightly, so it doesn't predict selectivities. Its 22 activation energies are 30 kJ/mol (51%) too low on average. No molecule tested an oxidation, fluoride's attack on Si, or any bond of Si or Ge but Si–O, and nothing tested HfO₂, ZrO₂, a low-k film or any III–V compound but AlN. For bonds of Ge, ωB97M-V rightly makes SiGe slower than Si in TMAH, but with a barrier 40 kJ/mol (46%) too high. That of Ge in H₂O₂ is 57 (83%) too high, which wrongly makes it slower than Si there, though it really etches far faster. In our own tests, three new searches in place of the one, with an earlier and less thorough way of following them up, moved 102 barriers by 4 kJ/mol (6%) on average, 13 of them by over 10, and by at most 26. Converging and vibrating the structures again in a triple-zeta basis on every atom moved 21 smaller cases' barriers by 1.2 kJ/mol (1.4%) on average, and by at most 4. The forces leave out the grid's response. Adding it, on a finer grid, moved 34 structures' free energies by 0.3 kJ/mol on average (0.4% of a typical barrier), and by at most 3.", "separate_reactants": {"about": "The zero of every level is the cluster alone at 1 mol/L, and the etchant together with its waters at 13.8 mol/L, which is pure water's 55.3 shared among such clusters, each in the continuum.", "cluster": {"centre": "Ge2", "centre's_charge": -0.31, "centre's_neighbours": [{"atoms": "Ge2–Si5", "group": "SiH₃, which leaves", "length_ang": 2.39, "bond_order": 0.98, "charge": 0.46}, {"atoms": "Ge2–Si1", "group": "SiH₃", "length_ang": 2.391, "bond_order": 0.98, "charge": 0.46, "angle_from_the_leaving_atom": 109}, {"atoms": "Ge2–Si3", "group": "SiH₃", "length_ang": 2.39, "bond_order": 0.98, "charge": 0.46, "angle_from_the_leaving_atom": 110}, {"atoms": "Ge2–Si4", "group": "SiH₃", "length_ang": 2.39, "bond_order": 0.98, "charge": 0.46, "angle_from_the_leaving_atom": 110}], "highest_filled_eV": -9.599, "lowest_empty_eV": 0.896}, "etchant_with_its_waters": {"molecules": "4 H₂O", "highest_filled_eV": -11.552}}, "mechanism": "direct: no adduct of the new group was found to lie on the path", "lowest_path_found": [{"point": "the reactants' complex", "molecules": "GeSi₄H₁₂ + 4 H₂O", "free_energy_at_25_C_kJ_per_mol": {"ωB97M-V": 23.8, "PBE0-D3(BJ)": 24.6, "r²SCAN-D4": 24.3, "LC-ωPBE-D3(BJ)": 23.9, "ωB97M-V in C-PCM": 28.3}, "energy_without_thermal_terms_by_ωB97M-V_kJ_per_mol": -19.7, "centre": "Ge2", "centre's_charge": -0.31, "centre's_neighbours": [{"atoms": "Ge2–Si5", "group": "SiH₃, which leaves", "length_ang": 2.39, "bond_order": 0.98, "charge": 0.46}, {"atoms": "Ge2–Si1", "group": "SiH₃", "length_ang": 2.39, "bond_order": 0.98, "charge": 0.46, "angle_from_the_leaving_atom": 115}, {"atoms": "Ge2–Si3", "group": "SiH₃", "length_ang": 2.391, "bond_order": 0.99, "charge": 0.45, "angle_from_the_leaving_atom": 109}, {"atoms": "Ge2–Si4", "group": "SiH₃", "length_ang": 2.393, "bond_order": 0.98, "charge": 0.45, "angle_from_the_leaving_atom": 108}]}, {"point": "saddle 1", "what": "Between the two ends of its descents, Ge2–O8 forms, Ge2–Si5 breaks and H26 moves from O8 to Si5.", "unstable_mode_per_cm": "58i", "that_mode_mostly_changes": ["Ge2–O8", "Ge2–Si5"], "free_energy_at_25_C_kJ_per_mol": {"ωB97M-V": 210.8, "PBE0-D3(BJ)": 214.1, "r²SCAN-D4": 215.5, "LC-ωPBE-D3(BJ)": 224.2, "ωB97M-V in C-PCM": 224.1}, "energy_without_thermal_terms_by_ωB97M-V_kJ_per_mol": 173.2, "centre": "Ge2", "centre's_charge": 0.23, "centre's_neighbours": [{"atoms": "Ge2–Si5", "group": "SiH₃, which leaves", "length_ang": 3.791, "bond_order": 0.07, "charge": -0.26}, {"atoms": "Ge2–Si1", "group": "SiH₃", "length_ang": 2.392, "bond_order": 0.97, "charge": 0.46, "angle_from_the_leaving_atom": 67}, {"atoms": "Ge2–Si3", "group": "SiH₃", "length_ang": 2.405, "bond_order": 0.97, "charge": 0.48, "angle_from_the_leaving_atom": 119}, {"atoms": "Ge2–Si4", "group": "SiH₃", "length_ang": 2.394, "bond_order": 0.97, "charge": 0.45, "angle_from_the_leaving_atom": 67}, {"atoms": "Ge2–O6", "group": "OH₂", "length_ang": 2.012, "bond_order": 0.5, "charge": -0.68, "hydrogen_bonds_accepted": 0, "angle_from_the_leaving_atom": 144}, {"atoms": "Ge2–O8", "group": "OH₂", "length_ang": 3.203, "bond_order": 0.03, "charge": -0.8, "hydrogen_bonds_accepted": 0, "angle_from_the_leaving_atom": 56}], "other_imaginary_modes_counted_as_real_per_cm": ["53i"]}, {"point": "the products' complex", "molecules": "GeSi₃H₁₀O + SiH₄ + 3 H₂O", "free_energy_at_25_C_kJ_per_mol": {"ωB97M-V": 40.9, "PBE0-D3(BJ)": 54.4, "r²SCAN-D4": 46.1, "LC-ωPBE-D3(BJ)": 47.9, "ωB97M-V in C-PCM": 48.9}, "energy_without_thermal_terms_by_ωB97M-V_kJ_per_mol": 7.2, "centre": "Ge2", "centre's_charge": 0.31, "centre's_neighbours": [{"atoms": "Ge2–Si5", "group": "SiH₄, which leaves", "length_ang": 4.739, "bond_order": 0, "charge": 0.57}, {"atoms": "Ge2–Si1", "group": "SiH₃", "length_ang": 2.406, "bond_order": 0.96, "charge": 0.41}, {"atoms": "Ge2–Si3", "group": "SiH₃", "length_ang": 2.403, "bond_order": 0.96, "charge": 0.43}, {"atoms": "Ge2–Si4", "group": "SiH₃", "length_ang": 2.398, "bond_order": 0.97, "charge": 0.44}, {"atoms": "Ge2–O6", "group": "OH", "length_ang": 1.851, "bond_order": 0.73, "charge": -0.85, "hydrogen_bonds_accepted": 1}], "imaginary_modes_counted_as_real_per_cm": ["47i", "6i"]}], "barrier": {"at_25_C_kJ_per_mol": {"ωB97M-V": 210.8, "PBE0-D3(BJ)": 214.1, "r²SCAN-D4": 215.5, "LC-ωPBE-D3(BJ)": 224.2, "ωB97M-V in C-PCM": 224.1}, "range_over_the_methods_kJ_per_mol": 13.4, "that_range_as_percent_of_ωB97M-V's_barrier": 6, "by_ωB97M-V_it_runs": "from the separate reactants to saddle 1", "its_parts_by_ωB97M-V_kJ_per_mol": {"energy_in_a_vacuum": 261.0, "the_continuum": -87.8, "zero_point_energy": -3.5, "thermal_enthalpy": 3.4, "minus_T_times_entropy": 37.7}, "the_same_rise_by_the_structures'_B3LYP-D4_kJ_per_mol": 217.9}, "rates": [{"celsius": 25, "barrier_by_ωB97M-V_kJ_per_mol": 210.8, "log10_of_the_rate_per_second_in_pure_water": {"ωB97M-V": -24.1, "PBE0-D3(BJ)": -24.7, "r²SCAN-D4": -25.0, "LC-ωPBE-D3(BJ)": -26.5, "ωB97M-V in C-PCM": -26.5}}, {"celsius": 80, "barrier_by_ωB97M-V_kJ_per_mol": 218.2, "log10_of_the_rate_per_second_in_pure_water": {"ωB97M-V": -19.4, "PBE0-D3(BJ)": -19.9, "r²SCAN-D4": -20.1, "LC-ωPBE-D3(BJ)": -21.4, "ωB97M-V in C-PCM": -21.4}}, {"celsius": 160, "barrier_by_ωB97M-V_kJ_per_mol": 228.9, "log10_of_the_rate_per_second_in_pure_water": {"ωB97M-V": -14.7, "PBE0-D3(BJ)": -15.1, "r²SCAN-D4": -15.2, "LC-ωPBE-D3(BJ)": -16.3, "ωB97M-V in C-PCM": -16.3}}], "another_path": {"mechanism": "direct: no adduct of the new group was found to lie on the path", "points": ["the reactants' complex", {"point": "saddle 2", "what": "Between the two ends of its descents, Ge2–O6 forms and Ge2–Si5 breaks.", "unstable_mode_per_cm": "94i", "that_mode_mostly_changes": ["Ge2–Si5"], "free_energy_at_25_C_kJ_per_mol": {"ωB97M-V": 227.2, "PBE0-D3(BJ)": 222.5, "r²SCAN-D4": 223.9, "LC-ωPBE-D3(BJ)": 243.7, "ωB97M-V in C-PCM": 233.5}, "energy_without_thermal_terms_by_ωB97M-V_kJ_per_mol": 183.1, "centre": "Ge2", "centre's_charge": 0.23, "centre's_neighbours": [{"atoms": "Ge2–Si5", "group": "SiH₃, which leaves", "length_ang": 3.164, "bond_order": 0.29, "charge": -0.15}, {"atoms": "Ge2–Si1", "group": "SiH₃", "length_ang": 2.379, "bond_order": 0.98, "charge": 0.45, "angle_from_the_leaving_atom": 76}, {"atoms": "Ge2–Si3", "group": "SiH₃", "length_ang": 2.433, "bond_order": 0.89, "charge": 0.37, "angle_from_the_leaving_atom": 163}, {"atoms": "Ge2–Si4", "group": "SiH₃", "length_ang": 2.377, "bond_order": 0.98, "charge": 0.45, "angle_from_the_leaving_atom": 77}, {"atoms": "Ge2–O6", "group": "OH₂", "length_ang": 2.007, "bond_order": 0.48, "charge": -0.68, "hydrogen_bonds_accepted": 0, "angle_from_the_leaving_atom": 76}]}, {"point": "intermediate 1", "what": "an intermediate with the bond broken and a new group on the centre", "molecules": "GeSi₃H₁₁O⁺ + SiH₃⁻ + 3 H₂O", "free_energy_at_25_C_kJ_per_mol": {"ωB97M-V": 206.9, "PBE0-D3(BJ)": 205.7, "r²SCAN-D4": 205.6, "LC-ωPBE-D3(BJ)": 219.5, "ωB97M-V in C-PCM": 218.8}, "energy_without_thermal_terms_by_ωB97M-V_kJ_per_mol": 164.3, "centre": "Ge2", "centre's_charge": 0.27, "centre's_neighbours": [{"atoms": "Ge2–Si5", "group": "SiH₃, which leaves", "length_ang": 4.326, "bond_order": 0, "charge": -0.27}, {"atoms": "Ge2–Si1", "group": "SiH₃", "length_ang": 2.406, "bond_order": 0.96, "charge": 0.45, "angle_from_the_leaving_atom": 65}, {"atoms": "Ge2–Si3", "group": "SiH₃", "length_ang": 2.403, "bond_order": 0.97, "charge": 0.46, "angle_from_the_leaving_atom": 175}, {"atoms": "Ge2–Si4", "group": "SiH₃", "length_ang": 2.402, "bond_order": 0.97, "charge": 0.47, "angle_from_the_leaving_atom": 65}, {"atoms": "Ge2–O6", "group": "OH₂", "length_ang": 1.938, "bond_order": 0.59, "charge": -0.68, "hydrogen_bonds_accepted": 0, "angle_from_the_leaving_atom": 85}]}, {"point": "saddle 3", "what": "Between the two ends of its descents, H28 moves from O6 to O9 and H29 moves from O9 to Si5.", "unstable_mode_per_cm": "1049i", "that_mode_mostly_changes": ["O9–H29", "Si5–H29"], "free_energy_at_25_C_kJ_per_mol": {"ωB97M-V": 203.8, "PBE0-D3(BJ)": 197.2, "r²SCAN-D4": 190.6, "LC-ωPBE-D3(BJ)": 210.8, "ωB97M-V in C-PCM": 210.1}, "energy_without_thermal_terms_by_ωB97M-V_kJ_per_mol": 177.0, "note": "By ωB97M-V, with the thermal terms, it lies under a neighbouring minimum, and so is no barrier from that side.", "centre": "Ge2", "centre's_charge": 0.27, "centre's_neighbours": [{"atoms": "Ge2–Si5", "group": "SiH₃, which leaves", "length_ang": 4.288, "bond_order": 0, "charge": -0.09}, {"atoms": "Ge2–Si1", "group": "SiH₃", "length_ang": 2.407, "bond_order": 0.96, "charge": 0.45, "angle_from_the_leaving_atom": 66}, {"atoms": "Ge2–Si3", "group": "SiH₃", "length_ang": 2.402, "bond_order": 0.97, "charge": 0.46, "angle_from_the_leaving_atom": 65}, {"atoms": "Ge2–Si4", "group": "SiH₃", "length_ang": 2.402, "bond_order": 0.97, "charge": 0.46, "angle_from_the_leaving_atom": 176}, {"atoms": "Ge2–O6", "group": "OH₂", "length_ang": 1.915, "bond_order": 0.62, "charge": -0.71, "hydrogen_bonds_accepted": 0, "angle_from_the_leaving_atom": 82}], "other_changing_bonds": [{"atoms": "Si5–H29", "length_ang": 1.918, "bond_order": 0.47}, {"atoms": "O6–H28", "length_ang": 1.112, "bond_order": 0.52}, {"atoms": "O9–H28", "length_ang": 1.336, "bond_order": 0.32}, {"atoms": "O9–H29", "length_ang": 1.17, "bond_order": 0.46}]}, "the products' complex"], "barrier_at_25_C_kJ_per_mol": {"ωB97M-V": 227.2, "PBE0-D3(BJ)": 222.5, "r²SCAN-D4": 223.9, "LC-ωPBE-D3(BJ)": 243.7, "ωB97M-V in C-PCM": 233.5}}, "net_reaction": {"about": "That bond's reaction with the neutral reagent, between separate molecules in the continuum with no explicit water, each at 1 mol/L but for water, which is pure. Against eight measured equilibria, ωB97M-V's net reactions are 28 kJ/mol (109%) too favourable for the four in which HF replaces a borate's OH, and 6 (47%) off on average for the rest.", "smiles": "O + [SiH3][Ge]([SiH3])([SiH3])[SiH3] >> [OH][Ge]([SiH3])([SiH3])[SiH3] + [SiH4]", "free_energy_at_25_C_kJ_per_mol": {"ωB97M-V": 16.4, "PBE0-D3(BJ)": 32.1, "r²SCAN-D4": 20.3, "LC-ωPBE-D3(BJ)": 28.1, "CCSD(T)": 25.6, "ωB97M-V in C-PCM": 15.9}, "energy_without_thermal_terms_by_ωB97M-V_kJ_per_mol": 36.0}, "other_saddles_or_held_points": {"about": "These are the structures' own B3LYP-D4 energies, with no thermal terms, above the reactants' complex. None is on the paths above.", "list": [{"between": ["the products' complex", "an intermediate with the bond broken and a new group on the centre"], "is_a_saddle": true, "energy_kJ_per_mol": 179.1, "changing_bonds_ang": ["O–H 1.04", "O–H 1.25", "O–H 1.17"]}, {"between": ["the products' complex", "an intermediate with the bond broken and a new group on the centre"], "is_a_saddle": true, "energy_kJ_per_mol": 192.0, "changing_bonds_ang": ["Ge–O 2.69", "Si–H 2.08", "O–H 1.08", "O–H 1.18", "O–H 1.24"]}, {"between": ["the reactants' complex", "an intermediate with the bond broken and a new group on the centre"], "is_a_saddle": true, "energy_kJ_per_mol": 202.1, "changing_bonds_ang": ["Ge–Si 2.87", "Ge–O 1.96", "O–H 1.39", "O–H 1.08"]}]}, "starts_in_the_search": 8298, "series": ["Ge–SiH₃, with H or SiH₃ on the centre, in which what changes is the number of SiH₃ groups on the centre", "Ge–SiH₃, with OH or SiH₃ on the centre, in which what changes is the number of SiH₃ groups on the centre", "Ge–SiH₃, with F or SiH₃ on the centre, in which what changes is the number of SiH₃ groups on the centre", "Ge–SiH₃, with SiH₃ or OSiH₃ on the centre, in which what changes is the number of OSiH₃ groups on the centre", "Ge(SiH₃)₃–SiH₃ with each etchant"], "structures_ang": {"the separate cluster": ["Si 1.268 1.819 0.888", "Ge 0.002 -0.004 -0.002", "Si 0.537 -2.006 1.189", "Si -2.330 0.462 0.237", "Si 0.527 -0.278 -2.317", "H 2.724 1.554 0.752", "H 0.945 3.075 0.163", "H 0.954 2.010 2.329", "H 1.985 -2.316 1.057", "H 0.217 -1.847 2.632", "H -0.244 -3.152 0.654", "H -2.687 1.705 -0.496", "H -3.142 -0.658 -0.306", "H -2.676 0.644 1.672", "H -0.240 -1.415 -2.892", "H 1.978 -0.551 -2.487", "H 0.184 0.956 -3.072"], "the reactants' complex": ["Si -0.726 -0.005 1.680", "Ge -1.447 -1.182 -0.271", "Si -0.019 -3.071 -0.602", "Si -3.662 -1.994 0.136", "Si -1.498 0.127 -2.271", "O 1.847 3.227 1.662", "O 0.496 2.290 -0.547", "O 3.640 1.164 1.368", "O 2.438 0.416 -0.982", "H 0.740 0.208 1.680", "H -1.417 1.303 1.805", "H -1.074 -0.828 2.870", "H -0.477 -3.887 -1.757", "H 0.003 -3.933 0.609", "H 1.372 -2.615 -0.875", "H -4.601 -0.863 0.361", "H -3.682 -2.867 1.339", "H -4.149 -2.783 -1.026", "H -2.172 1.429 -2.039", "H -2.276 -0.621 -3.295", "H -0.137 0.363 -2.811", "H 1.340 3.073 2.474", "H 2.532 2.512 1.648", "H 0.918 2.718 0.238", "H 0.459 2.979 -1.227", "H 3.281 0.827 0.508", "H 4.547 1.444 1.173", "H 2.049 -0.471 -0.945", "H 1.674 1.041 -0.902"], "saddle 1": ["Si -0.980 1.042 -1.986", "Ge -0.360 -0.309 -0.111", "Si -2.136 -1.609 0.858", "Si 1.429 0.280 1.366", "Si -0.189 3.410 0.604", "O 0.501 -1.804 -1.145", "O 1.327 -3.722 0.425", "O -2.432 1.247 1.772", "O 2.467 -0.800 -2.546", "H 0.064 2.036 -2.320", "H -1.148 0.123 -3.147", "H -2.279 1.703 -1.724", "H -3.463 -1.162 0.375", "H -1.925 -3.009 0.397", "H -2.076 -1.601 2.338", "H 2.310 1.313 0.775", "H 2.234 -0.957 1.584", "H 0.896 0.722 2.675", "H 0.293 4.135 1.856", "H -1.023 4.541 0.012", "H 1.057 3.599 -0.243", "H 0.833 -2.563 -0.563", "H 1.277 -1.476 -1.701", "H 0.573 -4.236 0.758", "H 1.716 -3.311 1.214", "H -1.725 1.839 1.389", "H -2.140 1.095 2.684", "H 2.711 0.052 -2.147", "H 2.187 -0.578 -3.449"], "the products' complex": ["Si 1.309 -1.152 -0.562", "Ge 0.726 1.161 -0.245", "Si -0.775 2.113 -1.861", "Si 2.680 2.507 0.102", "Si -2.012 -1.647 -2.906", "O -0.135 1.288 1.389", "O -0.485 -2.206 2.814", "O -2.186 -0.542 1.442", "O 1.224 -0.104 3.287", "H 0.109 -2.023 -0.495", "H 1.962 -1.322 -1.885", "H 2.261 -1.564 0.502", "H -0.198 2.008 -3.225", "H -0.991 3.546 -1.532", "H -2.085 1.414 -1.827", "H 3.485 1.948 1.219", "H 3.503 2.513 -1.135", "H 2.292 3.902 0.435", "H -1.745 -3.087 -3.142", "H -0.749 -0.883 -3.049", "H -3.000 -1.152 -3.896", "H 0.784 0.476 2.612", "H -1.647 -1.224 1.915", "H 0.181 -1.513 3.055", "H -0.830 -2.531 3.659", "H -2.308 -0.893 0.546", "H -2.549 -1.462 -1.536", "H -0.934 0.702 1.391", "H 2.109 -0.274 2.930"], "saddle 2": ["Si 2.174 1.147 -1.748", "Ge -0.138 1.000 -1.208", "Si -1.441 0.340 -3.154", "Si -1.104 2.858 -0.083", "Si 1.325 0.991 1.597", "O -0.694 -0.743 -0.380", "O -1.494 -0.856 2.166", "O 1.039 -2.650 -0.249", "O 0.236 -3.075 2.314", "H 2.891 -0.073 -1.300", "H 2.383 1.271 -3.222", "H 2.739 2.346 -1.082", "H -1.329 1.379 -4.218", "H -2.888 0.177 -2.837", "H -0.961 -0.947 -3.734", "H -1.898 2.386 1.078", "H -2.022 3.624 -0.976", "H -0.013 3.753 0.374", "H 2.320 2.051 2.030", "H 2.120 -0.258 1.930", "H 0.419 1.019 2.824", "H 0.012 -1.481 -0.402", "H -1.024 -0.707 0.564", "H -1.132 -0.101 2.667", "H -2.447 -0.867 2.351", "H 0.805 -2.937 0.672", "H 0.810 -3.399 -0.821", "H -0.257 -3.891 2.489", "H -0.433 -2.357 2.359"], "intermediate 1": ["Si -0.113 -2.075 -0.643", "Ge -0.495 -0.618 1.233", "Si -2.544 -1.078 2.402", "Si 1.320 -0.053 2.702", "Si 3.348 -0.124 -0.693", "O -0.926 1.092 0.430", "O -2.772 0.917 -1.331", "O -0.830 1.262 -3.181", "O 0.908 1.966 -1.120", "H -1.435 -2.536 -1.140", "H 0.598 -1.352 -1.720", "H 0.671 -3.246 -0.183", "H -2.813 0.001 3.384", "H -3.665 -1.169 1.433", "H -2.385 -2.374 3.107", "H 2.216 0.938 2.066", "H 2.051 -1.298 3.035", "H 0.739 0.522 3.942", "H 2.839 -1.250 0.206", "H 4.646 0.148 0.063", "H 3.939 -1.012 -1.787", "H 1.215 2.875 -0.972", "H -1.724 1.028 -0.221", "H -2.168 1.009 -2.116", "H -3.119 0.012 -1.372", "H -0.146 1.579 -2.546", "H -0.943 1.985 -3.817", "H -0.158 1.484 -0.135", "H 1.744 1.367 -1.028"], "saddle 3": ["Si -0.068 -2.217 -0.512", "Ge -0.516 -0.644 1.254", "Si 1.277 -0.016 2.722", "Si -2.567 -1.082 2.424", "Si 3.261 -0.071 -0.692", "O -0.924 1.001 0.363", "O -2.711 0.663 -1.496", "O -0.698 1.182 -3.249", "O 0.868 1.840 -1.074", "H -1.358 -2.797 -0.966", "H 0.592 -1.532 -1.648", "H 0.795 -3.302 0.013", "H 2.043 -1.235 3.079", "H 2.157 0.982 2.073", "H 0.688 0.570 3.954", "H -2.860 0.037 3.355", "H -2.405 -2.342 3.193", "H -3.681 -1.230 1.454", "H 2.932 -1.231 0.229", "H 4.548 0.408 -0.049", "H 3.824 -0.835 -1.875", "H 1.151 2.744 -0.857", "H -1.695 0.901 -0.291", "H -3.411 1.333 -1.538", "H -2.092 0.876 -2.242", "H -0.069 1.506 -2.558", "H -0.801 1.920 -3.868", "H -0.091 1.415 -0.247", "H 1.811 1.158 -0.949"]}, "run_times": ["search by a learned potential (OrbMol-v2) plus a model of solvation (29 atoms): 762 s on 32 vCPUs (AMD EPYC).", "convergence of saddles, with the descents to their ends, by B3LYP-D4 in C-PCM water, in PySCF, 7 runs (29 atoms): 537 to 1,656 s each on 8 vCPUs (AMD EPYC, Intel Xeon).", "relaxation of the lowest candidates by B3LYP-D4 in C-PCM water, in PySCF, 4 runs (17 to 29 atoms): 152 to 490 s each on 8 vCPUs (AMD EPYC, Intel Xeon).", "vibrations by B3LYP-D4 in C-PCM water, in PySCF, 7 runs (29 atoms): 553 to 768 s each on 32 vCPUs (AMD EPYC, Intel Xeon).", "def2-TZVPD single points in PySCF, in four functionals in SMD water, and in ωB97M-V also in C-PCM and a vacuum, 14 runs (3 to 29 atoms): 18 to 1,370 s each on 4 vCPUs (AMD EPYC, Intel Xeon).", "search by a learned potential (OrbMol-v2) plus a model of solvation, 3 runs (12 to 17 atoms): 30 to 287 s each on 16 vCPUs (AMD EPYC).", "vibrations by B3LYP-D4 in C-PCM water, in PySCF, 2 runs (15 to 17 atoms): 193 to 336 s each on 16 vCPUs (AMD EPYC).", "relaxation of the lowest candidates by B3LYP-D4 in C-PCM water, in PySCF, 4 runs (3 to 15 atoms): 15 to 133 s each on 4 vCPUs (AMD EPYC).", "vibrations by B3LYP-D4 in C-PCM water, in PySCF, 3 runs (3 to 12 atoms): 7 to 235 s each on 4 vCPUs (AMD EPYC, Intel Xeon).", "search by a learned potential (OrbMol-v2) plus a model of solvation, 2 runs (3 to 5 atoms): 10 to 16 s each on 4 vCPUs (AMD EPYC)."]}